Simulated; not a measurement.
{"material": "amorphous SiO₂/largely crystalline HfO₂ with an oxide layer of 50% Gd and 50% Nb", "family": "dipole layers between amorphous silica and largely crystalline hafnia", "design": {"dopant": "Nb", "codopant": "Gd", "share": 50}, "added_cations_1e14_per_cm2": {"Gd": 3.63, "Nb": 3.63}, "method": "Learned potentials made this structure. NEP89 quenched the two films, and PET-MAD relaxed them, and then, with every mass set to 25 u, melted the middle of the stack at 5000 K, held it at 3200 K for 4.5 ps, cooled it to 1400 K in 9 ps and then to 100 K, and relaxed it. r²SCAN in VASP at 420 eV (PAW, Γ point, dipole correction) then relaxed it for up to 12 steps, towards 0.12 eV/Å. Atoms tagged 0 stayed where the potentials put them, and those tagged 2 moved as one body. A threshold shift is the vacuum step of a blank, which is the same stack with a layer of HfO₂, less this stack's. The learned potential is poor for open 4f shells, so it melted Y in place of Gd, and only the DFT relaxation tells the two apart. There Gd is trivalent, with its 4f electrons held in the core, so their levels are left out of the gap. Our DFT code has no PAW file of Eu, Gd or Yb with 4f in the core, so VASP calculated these cells. The undoped ones are our DFT code's.", "check_against_measurements": "This method missed its check: for six elements, differences between mean shifts were 0.32 V off, where 0.25 was allowed and predicting no change gives 0.44. That supports a large change's direction, and not its size. The other quantities are unchecked. Measured with Gd alone, in other stacks: about −0.35 V from a cap of unknown dose, though +0.11 V without the gate's silicon overlayer (Caraveo-Frescas et al., Applied Physics Letters, 2012). No measured shift was compared for Nb.", "limits": "There is no silicon channel, gate metal or fixed charge, and the layer was put at the interface by hand. The potentials have no explicit long-range electrostatics. PET-MAD's energies favour large dipoles more than r²SCAN's do, so it probably exaggerates differences between layers. The slab's free faces can set its gap. The melt's height is fixed by an assumed volume for each oxide, which the added thickness mostly repeats.", "note": "This is one small glass. Its step scatters from glass to glass by 0.6 to 1.2 V, depending on the layer, so only the mean of many is a prediction. A state's shares are of its weight inside VASP's PAW spheres, and another division would give other shares.", "zero_of_the_shifts": "The blank only adds HfO₂ to HfO₂, which should shift nothing, yet its vacuum step lies 0.26 ± 0.05 V from that of the stack with no layer, for an unknown cause. So the zero of these shifts is unsure by about that much, and those from the blank were mostly more negative than the measured ones. This layer's mean shift is negative from the blank and positive from the stack with no layer, so the calculation doesn't show which way it moves a threshold.", "threshold_shift_of_all_cells_V": {"mean": -0.213, "standard_error": 0.074, "cells": 127, "mean_from_the_stack_with_no_layer": 0.05}, "r2SCAN": {"vacuum_step_hafnia_less_silica_eV": -1.173, "slab_gap_eV": 3.55, "highest_filled_state_shares": {"O": 0.92, "Si": 0.0, "Hf": 0.03, "Gd": 0.02, "Nb": 0.04}, "lowest_empty_state_shares": {"O": 0.16, "Si": 0.0, "Hf": 0.04, "Gd": 0.07, "Nb": 0.72}, "threshold_shift_V": -0.288, "largest_force_left_eV_per_angstrom": 0.452, "dopants": {"Gd": {"effective_coordination_number": 5.58, "oxygen_bond_angstrom": 2.301, "share_of_its_oxygens_on_Si": 0.19, "share_of_its_oxygens_on_Hf": 0.52}, "Nb": {"effective_coordination_number": 4.18, "oxygen_bond_angstrom": 1.926, "share_of_its_oxygens_on_Si": 0.06, "share_of_its_oxygens_on_Hf": 0.53}}, "Si_O_Si_bridges": 46, "oxygens_on_one_Si": 4, "O_O_bonds": 0}, "structure_from_the_learned_potentials": {"cell_angstrom": [10.5, 10.5, 30.0], "elements": "O Si O O O O O O O O O O O Si Si Si O O Si Si O O O O Si Si O Si Si O Si O Si O O O O Si O Si Si O O O Si O O O O O Si O O O O O O O Si O Si O Si O O Si Si Si Si O O O Hf O O Hf Hf O O O O O O O O O O O O Hf O O O Hf O Hf O O O O O O Hf O Hf O O Hf Hf Hf O O Hf O O O Hf Hf O O O O Hf O Hf Hf O Hf O Hf O Hf O O Hf Hf O O O Hf O O O Hf O Gd Gd O O O Nb O O O O Nb Nb Gd O O O O O O Nb Gd O O", "tags": "011001110001000011001101111100011001001110000010100101100001111000110011111211222221112122211112112122211122112122221122112121221122211222111212111111111111111111111111", "positions_angstrom": [[9.02, 7.674, 6.26], [8.218, 7.85, 12.364], [3.682, 7.239, 10.587], [6.569, 7.898, 8.87], [5.704, 0.952, 7.912], [2.742, 8.532, 12.62], [7.47, 9.293, 12.749], [2.584, 1.942, 9.638], [7.184, 9.766, 6.322], [5.627, 4.313, 5.694], [6.888, 3.154, 7.579], [9.372, 2.994, 12.554], [9.786, 10.264, 6.22], [10.114, 6.482, 6.598], [3.222, 9.884, 6.54], [6.782, 3.162, 5.951], [9.533, 7.552, 13.243], [9.432, 5.278, 14.726], [4.653, 4.762, 6.96], [9.652, 3.538, 6.235], [5.76, 5.867, 10.555], [1.197, 6.67, 14.539], [3.261, 10.345, 8.092], [5.868, 2.694, 9.963], [5.986, 5.699, 12.135], [2.307, 6.546, 10.078], [1.163, 7.43, 10.889], [10.321, 6.198, 13.766], [9.175, 4.836, 8.857], [6.327, 1.685, 5.46], [5.993, 0.391, 6.388], [7.047, 10.116, 10.297], [1.498, 8.918, 11.586], [0.166, 2.249, 6.093], [3.303, 5.57, 6.535], [0.236, 5.317, 12.458], [5.41, 5.811, 7.926], [2.508, 6.942, 6.952], [5.99, 1.227, 12.135], [5.468, 2.702, 11.528], [7.737, 8.83, 9.559], [2.224, 7.022, 8.545], [3.272, 8.268, 6.46], [9.987, 6.098, 8.19], [8.67, 9.215, 6.751], [1.891, 0.118, 5.919], [8.467, 7.976, 10.748], [4.352, 3.371, 7.796], [8.936, 1.647, 14.836], [10.084, 5.055, 5.788], [0.534, 0.724, 6.622], [9.788, 4.344, 10.252], [1.067, 7.062, 6.241], [2.072, 9.872, 10.367], [7.356, 6.446, 12.59], [8.748, 9.251, 8.372], [8.274, 3.358, 5.379], [9.363, 3.619, 7.818], [5.638, 2.512, 8.385], [2.403, 4.855, 10.204], [6.39, 10.129, 11.79], [4.79, 6.607, 12.813], [10.353, 3.95, 11.704], [4.597, 10.316, 5.82], [0.81, 0.624, 8.252], [6.348, 6.304, 9.126], [2.54, 3.232, 10.655], [4.097, 7.882, 12.013], [2.168, 0.381, 9.142], [7.698, 5.417, 9.121], [1.426, 0.595, 15.242], [1.177, 2.972, 11.526], [0.173, 7.5, 19.38], [0.145, 8.854, 20.972], [7.105, 8.852, 20.896], [1.952, 0.779, 24.188], [1.979, 10.328, 20.456], [0.616, 7.426, 17.265], [3.701, 7.177, 24.62], [3.701, 9.984, 24.561], [7.2, 9.986, 24.568], [7.203, 1.928, 24.619], [3.701, 4.735, 24.566], [3.519, 9.27, 17.085], [7.201, 0.895, 20.6], [3.722, 8.907, 20.796], [8.941, 4.782, 22.612], [0.189, 3.566, 20.966], [8.95, 7.503, 22.805], [8.95, 0.781, 24.191], [5.45, 10.03, 22.607], [9.646, 9.936, 16.405], [5.516, 1.147, 18.702], [5.409, 10.247, 20.445], [4.327, 4.062, 16.98], [1.952, 6.029, 24.193], [0.176, 6.098, 20.849], [8.997, 3.53, 19.069], [8.94, 10.03, 22.607], [1.508, 2.888, 14.274], [7.199, 4.737, 24.574], [5.45, 4.781, 22.612], [5.452, 0.78, 24.192], [6.631, 6.173, 17.64], [5.573, 5.019, 20.572], [5.538, 9.07, 18.668], [3.701, 1.925, 24.618], [0.202, 3.366, 23.093], [0.173, 2.286, 19.092], [1.821, 4.858, 20.518], [1.949, 4.777, 22.61], [7.245, 3.612, 20.984], [3.703, 8.615, 23.09], [1.952, 2.251, 22.801], [5.451, 7.502, 22.807], [1.949, 10.026, 22.606], [5.007, 0.069, 17.113], [8.989, 4.959, 20.504], [0.199, 9.985, 24.558], [0.202, 7.177, 24.618], [3.696, 0.963, 20.518], [7.26, 2.875, 17.042], [0.202, 8.614, 23.089], [1.761, 3.561, 18.987], [7.201, 3.371, 23.096], [8.878, 10.164, 20.45], [7.203, 7.179, 24.621], [3.702, 3.366, 23.092], [8.791, 1.02, 18.546], [7.279, 2.421, 19.207], [0.203, 1.926, 24.618], [8.95, 6.032, 24.196], [5.454, 2.253, 22.807], [9.03, 6.317, 18.961], [7.242, 7.431, 19.149], [5.452, 6.03, 24.197], [8.951, 2.254, 22.805], [0.2, 4.736, 24.564], [3.35, 6.729, 16.908], [3.635, 7.818, 18.704], [3.718, 4.012, 20.854], [1.951, 7.5, 22.803], [5.003, 6.66, 19.644], [7.201, 8.62, 23.093], [8.915, 8.77, 19.01], [8.14, 3.687, 14.319], [3.74, 2.62, 18.815], [5.737, 3.778, 19.018], [7.283, 6.149, 20.714], [6.828, 0.078, 16.266], [8.559, 0.833, 16.516], [0.163, 2.128, 16.968], [1.56, 4.396, 16.474], [5.096, 9.156, 11.826], [2.176, 6.433, 19.344], [6.07, 4.505, 16.872], [1.806, 2.376, 15.965], [1.321, 9.818, 17.022], [6.392, 4.67, 15.075], [6.157, 4.017, 12.339], [0.438, 9.855, 12.331], [0.08, 0.867, 20.564], [3.872, 3.02, 11.597], [1.8, 8.896, 19.022], [1.702, 6.203, 16.326], [0.238, 1.218, 13.423], [1.75, 0.91, 18.659], [3.563, 1.552, 16.676]]}, "structure_after_r2SCAN": {"cell_angstrom": [10.5, 10.5, 30.0], "elements": "O Si O O O O O O O O O O O Si Si Si O O Si Si O O O O Si Si O Si Si O Si O Si O O O O Si O Si Si O O O Si O O O O O Si O O O O O O O Si O Si O Si O O Si Si Si Si O O O Hf O O Hf Hf O O O O O O O O O O O O Hf O O O Hf O Hf O O O O O O Hf O Hf O O Hf Hf Hf O O Hf O O O Hf Hf O O O O Hf O Hf Hf O Hf O Hf O Hf O O Hf Hf O O O Hf O O O Hf O Gd Gd O O O Nb O O O O Nb Nb Gd O O O O O O Nb Gd O O", "tags": "011001110001000011001101111100011001001110000010100101100001111000110011111211222221112122211112112122211122112122221122112121221122211222111212111111111111111111111111", "positions_angstrom": [[9.02, 7.674, 6.26], [8.153, 7.891, 12.359], [3.671, 7.318, 10.558], [6.569, 7.898, 8.87], [5.704, 0.952, 7.912], [2.667, 8.561, 12.601], [7.522, 9.411, 12.74], [2.57, 1.936, 9.648], [7.184, 9.766, 6.322], [5.627, 4.313, 5.694], [6.888, 3.154, 7.579], [9.206, 2.847, 12.554], [9.786, 10.264, 6.22], [10.114, 6.482, 6.598], [3.222, 9.884, 6.54], [6.782, 3.162, 5.951], [9.408, 7.508, 13.276], [9.0, 5.189, 14.654], [4.653, 4.762, 6.96], [9.652, 3.538, 6.235], [5.708, 5.864, 10.529], [0.84, 6.431, 14.696], [3.261, 10.345, 8.092], [5.826, 2.709, 9.968], [5.886, 5.741, 12.111], [2.321, 6.54, 10.073], [1.144, 7.376, 10.876], [10.023, 6.072, 13.791], [9.175, 4.836, 8.857], [6.327, 1.685, 5.46], [5.993, 0.391, 6.388], [6.975, 10.125, 10.282], [1.427, 8.883, 11.541], [0.166, 2.249, 6.093], [3.303, 5.57, 6.535], [0.002, 5.202, 12.511], [5.41, 5.811, 7.926], [2.508, 6.942, 6.952], [5.94, 1.261, 12.135], [5.398, 2.728, 11.523], [7.713, 8.856, 9.552], [2.224, 7.022, 8.545], [3.272, 8.268, 6.46], [9.987, 6.098, 8.19], [8.67, 9.215, 6.751], [1.891, 0.118, 5.919], [8.428, 8.007, 10.752], [4.352, 3.371, 7.796], [8.224, 1.42, 14.971], [10.084, 5.055, 5.788], [0.534, 0.724, 6.622], [9.703, 4.286, 10.262], [1.067, 7.062, 6.241], [2.027, 9.864, 10.358], [7.2, 6.562, 12.572], [8.748, 9.251, 8.372], [8.274, 3.358, 5.379], [9.363, 3.619, 7.818], [5.638, 2.512, 8.385], [2.424, 4.865, 10.192], [6.356, 10.17, 11.791], [4.653, 6.582, 12.797], [10.206, 3.822, 11.729], [4.597, 10.316, 5.82], [0.81, 0.624, 8.252], [6.348, 6.304, 9.126], [2.472, 3.238, 10.661], [4.029, 7.911, 12.022], [2.168, 0.381, 9.142], [7.698, 5.417, 9.121], [0.815, 0.17, 15.252], [1.108, 3.01, 11.499], [-0.705, 6.891, 19.475], [-0.723, 8.219, 21.098], [6.245, 8.188, 21.039], [1.075, 0.172, 24.305], [1.104, 9.67, 20.629], [-0.217, 6.856, 17.4], [2.824, 6.57, 24.736], [2.824, 9.378, 24.677], [6.323, 9.379, 24.685], [6.326, 1.321, 24.735], [2.825, 4.128, 24.682], [2.705, 8.602, 17.299], [6.392, 0.228, 20.687], [2.854, 8.266, 20.905], [8.065, 4.175, 22.729], [-0.66, 2.941, 21.085], [8.074, 6.896, 22.921], [8.074, 0.174, 24.307], [4.573, 9.423, 22.723], [8.882, 9.478, 16.275], [4.699, 0.426, 18.861], [4.606, 9.57, 20.585], [3.374, 3.241, 16.776], [1.075, 5.422, 24.309], [-0.722, 5.468, 20.937], [8.141, 2.89, 19.196], [8.064, 9.423, 22.723], [1.044, 2.424, 14.294], [6.323, 4.13, 24.69], [4.574, 4.174, 22.728], [4.576, 0.173, 24.308], [5.712, 5.42, 17.811], [4.686, 4.333, 20.671], [4.752, 8.38, 18.809], [2.825, 1.318, 24.735], [-0.674, 2.759, 23.209], [-0.654, 1.697, 19.206], [0.952, 4.264, 20.65], [1.072, 4.17, 22.726], [6.353, 2.958, 21.083], [2.827, 8.008, 23.206], [1.076, 1.644, 22.917], [4.575, 6.895, 22.923], [1.072, 9.419, 22.722], [4.244, -0.642, 17.257], [8.118, 4.328, 20.609], [-0.677, 9.378, 24.674], [-0.674, 6.57, 24.735], [2.896, 0.277, 20.743], [6.338, 2.157, 17.24], [-0.675, 8.007, 23.205], [0.913, 3.018, 19.1], [6.325, 2.764, 23.212], [8.036, 9.511, 20.568], [6.326, 6.572, 24.737], [2.826, 2.759, 23.209], [7.989, 0.438, 18.554], [6.429, 1.768, 19.315], [-0.673, 1.319, 24.734], [8.073, 5.425, 24.312], [4.577, 1.646, 22.923], [8.149, 5.686, 19.074], [6.348, 6.746, 19.278], [4.576, 5.424, 24.313], [8.075, 1.647, 22.921], [-0.676, 4.129, 24.68], [2.562, 5.986, 17.257], [2.753, 7.213, 18.932], [2.837, 3.346, 21.009], [1.075, 6.893, 22.919], [4.13, 6.015, 19.83], [6.324, 8.013, 23.209], [8.024, 8.14, 19.123], [7.723, 3.505, 14.279], [2.83, 1.827, 19.089], [4.793, 3.084, 19.101], [6.402, 5.472, 20.817], [6.009, -0.535, 16.28], [7.715, 0.334, 16.532], [-0.331, 1.453, 17.121], [0.566, 3.864, 16.509], [5.108, 9.138, 11.911], [1.305, 5.896, 19.578], [5.157, 3.77, 16.945], [1.3, 1.986, 16.045], [0.587, 9.523, 17.137], [5.846, 4.028, 15.24], [6.086, 4.06, 12.345], [0.242, 9.692, 12.223], [-0.816, 0.228, 20.638], [3.812, 3.035, 11.604], [0.893, 8.339, 19.145], [0.922, 5.685, 16.473], [-0.392, 0.798, 13.536], [1.01, 0.373, 18.98], [2.764, 0.762, 16.918]]}, "run_times": ["melt and quench of 2 cells with the learned potential PET-MAD, 64 runs (168 atoms): 2,176 to 6,065 s each on 4 vCPUs (AMD EPYC, Intel Xeon).", "r²SCAN relaxation in VASP, 128 runs (168 atoms): 936 to 8,833 s each on 16 vCPUs (AMD EPYC, Intel Xeon).", "HSE06 single point in VASP, 4 runs (168 atoms): 1,689 to 2,091 s each on 16 vCPUs (AMD EPYC)."]}